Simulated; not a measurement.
{"property": "how strain changes a point defect's energies", "host": "L1₂ Al3Sc", "formula": "Al3Sc", "defect": "Y on a site of Al", "symbol": "Y_Al", "method": "Plane-wave PAW DFT, in a supercell of 108 sites with 6×6×6 k-points, Methfessel–Paxton smearing of 0.2 eV and the defect's own symmetry, at 0 K and without vibrations, dispersion or spin–orbit coupling. It started on that site and was rattled and relaxed, and no other site was searched. PBEsol relaxed the atoms to 0.005 eV/Å without strain, and to 0.01 at each strain of the series. r²SCAN and RPBE each moved the atoms again, without strain. Each method has its own lattice and elastic constants, and its cutoff's middle is 390 eV in PBEsol, 450 eV in r²SCAN and 390 eV in RPBE. Each relaxed cell was searched for lower electronic states of that symmetry. A strained one starts from the unstrained structure and magnetic order, so another form may come lower under strain. Dipoles come from the stress less the perfect supercell's, averaged over the defect's own symmetry.", "known_error": "On about 4×4×4 k-points the main method (PBEsol, or RPBE in Fe, Co and Ni) missed 63 measured volumes of solutes and vacancies in elemental metals by just over 25% of their mean size on average, with every clear sign right, which narrowly fails a mark that was set beforehand. It was worst in iron and for both vacancies that were checked, whose contractions came out about twice the measured ones. No compound was checked. The series' departures from straight lines depend on the k-mesh, and are unsure.", "definitions": "Strain and stress are positive in tension. The conventional cell's a lies along x and its b in the plane of x and y, and tensors are listed as xx, yy, zz, yz, xz and xy. The elastic dipole is minus the formation energy's slope in the strain, with the atoms' chemical potentials fixed. The relaxation volume is that energy's slope in the pressure, where 1 Å³ is 6.24 meV/GPa. It's the crystal's change of volume at a fixed number of sites. An atom's listed neighbours are only its nearest, and may leave out bonds that are over about a tenth longer. Under biaxial strain the crystal is a film on the named plane with a free face, and under uniaxial stress a bar along the named direction with free sides, both by linear elasticity. Slopes are for the printed orientation under each equivalent plane or direction. The series takes at each sign the one that lowers the energy most, as if the defect could turn.", "notes": [], "host_crystal": {"space_group": "Pm-3m", "a_b_c_Å": {"PBEsol": [4.071, 4.071, 4.071], "r²SCAN": [4.086, 4.086, 4.086], "RPBE": [4.138, 4.138, 4.138]}, "volume_per_atom_Å3": {"PBEsol": 16.87, "r²SCAN": 17.06, "RPBE": 17.71}, "bulk_modulus_GPa": {"PBEsol": 92, "r²SCAN": 94, "RPBE": 83}, "elastic_constants_in_PBEsol_GPa": {"C11": 192, "C12": 42, "C44": 78}}, "structure_in_PBEsol": {"point_group_within_0.04_Å": "4/mmm", "in_words": "One Y has 8 Al at 2.95 Å and 4 Sc at 3.00 Å, and lies on a site of Al, which in the perfect crystal has 12 neighbours at a mean 2.88 Å.", "nearest_atoms_Å": ["Y 0.00 0.00 0.00", "Al 2.06 -2.10 0.00", "Al 2.06 0.00 -2.10", "Al 2.06 0.00 2.10", "Al -2.06 -2.10 0.00", "Al -2.06 0.00 -2.10", "Al 2.06 2.10 0.00", "Al -2.06 0.00 2.10", "Al -2.06 2.10 0.00", "Sc 0.00 -2.12 -2.12", "Sc 0.00 -2.12 2.12", "Sc 0.00 2.12 -2.12", "Sc 0.00 2.12 2.12"]}, "Bader_charges_and_volumes_in_PBEsol": "Y +0.87 e and 17.0 Å³; the perfect host's Al -0.36 e and 18.4 Å³; the perfect host's Sc +1.09 e and 12.2 Å³", "elastic_dipole_eV": {"PBEsol": [10.6, 11.1, 11.1, 0.0, 0.0, 0.0], "r²SCAN": [10.9, 12.3, 12.3, 0.0, 0.0, 0.0], "RPBE": [10.5, 11.3, 11.3, 0.0, 0.0, 0.0]}, "relaxation_volume_Å3": {"PBEsol": 19.1, "r²SCAN": 20.1, "RPBE": 21.4}, "slopes_of_the_formation_energy": {"meV_per_%_of_biaxial_strain": {"(0 0 1), (0 1 0)": {"PBEsol": -169, "r²SCAN": -181, "RPBE": -169}, "(1 0 0)": {"PBEsol": -176, "r²SCAN": -200, "RPBE": -182}}, "meV_per_%_of_strain_under_uniaxial_stress": {"[1 0 0]": {"PBEsol": -67, "r²SCAN": -67, "RPBE": -65}, "[0 1 0], [0 0 1]": {"PBEsol": -72, "r²SCAN": -83, "RPBE": -75}}}, "agreement_of_the_methods": "Each of the defect's volumes and slopes has 3 methods. Of the 5 that aren't close to zero, they agree on every sign, and their range is a median 11% of the largest size.", "series_in_PBEsol": {"hydrostatic_pressure": {"volume_change_%": [-1.5, 0.0, 1.5], "pressure_GPa": [1.42, 0.0, -1.33], "defect": {"change_in_formation_energy_meV": [166, 0, -163], "mean_distance_from_Y_to_its_8_nearest_Al_Å": [2.932, 2.946, 2.958]}}, "biaxial_strain_on_(0 0 1)_unless_another_is_named": {"strain_%": [-2.0, -1.0, 0.0, 1.0, 2.0], "stress_GPa": [-4.75, -2.26, 0.0, 2.05, 3.88], "volume_change_per_unit_strain": 1.56, "defect": {"plane": ["(0 0 1)", "(0 0 1)", null, "(1 0 0)", "(1 0 0)"], "change_in_formation_energy_meV": [313, 163, 0, -183, -380], "mean_distance_from_Y_to_its_8_nearest_Al_Å": [2.916, 2.931, 2.946, 2.957, 2.974]}}, "uniaxial_stress_along_[1 0 0]_unless_another_is_named": {"strain_%": [-1.0, 0.0, 1.0], "stress_GPa": [-1.79, 0.0, 1.74], "volume_change_per_unit_strain": 0.64, "defect": {"direction": ["[1 0 0]", null, "[0 1 0]"], "change_in_formation_energy_meV": [60, 0, -77], "mean_distance_from_Y_to_its_8_nearest_Al_Å": [2.939, 2.946, 2.951]}}}, "run_times": ["PBEsol relaxation, in the DFT code (108 atoms): 34 s on 32 vCPUs (AMD EPYC 9755).", "PBEsol relaxation and search for lower states of the perfect supercell, in the DFT code (108 atoms): 32 s on 32 vCPUs (AMD EPYC).", "PBEsol relaxation and search for lower states, in the DFT code (108 atoms): 242 s on 32 vCPUs (AMD EPYC).", "PBEsol relaxations and searches for lower states under strain of the perfect supercell, in the DFT code, 5 runs (108 atoms): 64 to 221 s each on 32 vCPUs (AMD EPYC).", "PBEsol relaxations and searches for lower states under strain, in the DFT code, 3 runs (108 atoms): 372 to 1,823 s each on 32 vCPUs (AMD EPYC, Intel Xeon).", "r²SCAN relaxation and search for lower states of the perfect supercell, in the DFT code (108 atoms): 53 s on 32 vCPUs (AMD EPYC).", "r²SCAN relaxation and search for lower states, in the DFT code (108 atoms): 763 s on 32 vCPUs (AMD EPYC).", "RPBE relaxation and search for lower states of the perfect supercell, in the DFT code (108 atoms): 46 s on 32 vCPUs (AMD EPYC).", "RPBE relaxation and search for lower states, in the DFT code (108 atoms): 151 s on 32 vCPUs (AMD EPYC)."]}